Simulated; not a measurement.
{"formula": "PbFe3(PO4)(SO4)(OH)6", "space_group": "R3m", "property": "band gap and magnetic moments under pressure", "method": {"name": "r²SCAN+U (U = 2.5 eV on Fe), from cells of slightly less and more volume with the shape and atoms relaxed, at 0 K", "program": "dft", "known_error": "In our tests of r²SCAN on nine mostly stiff crystals without moments, the gap's dE/d ln V was on average 1.0 eV from the measured one and its dE/dP 7 meV per GPa, though a soft crystal's error per GPa can be many times that, and those tests say nothing of a magnet's slopes."}, "notes": ["The slopes leave out spin–orbit coupling, which can change them.", "The remaining notes are on the crystal's structure and ground state.", "In our tests on oxides, the gap in r²SCAN with a U missed measured ones by 0.5 eV on average, and was about as often too wide as too narrow.", "r²SCAN+U can choose the wrong magnetic order, or give one to a crystal that really has none."], "caution": "The crystal's structure or ground state is in some doubt; see the notes after the results.", "values": {"gap_slope_with_pressure_meV_per_GPa": -17.1, "gap_slope_with_log_volume_eV": 1.23, "least_direct_gap_slope_with_log_volume_eV": 1.23, "log_moment_slope_with_log_volume": 0.05, "hydrostatic_bulk_modulus_GPa": 71.7}, "structure": {"cell": {"a": 7.317, "c": 16.776}, "sites": [["Pb", "3a", 0, 0, -0.0021], ["Fe", "9b", 0.164, 0.836, 0.8279], ["H", "9b", 0.1337, 0.8663, 0.556], ["H", "9b", 0.1978, 0.8022, 0.1083], ["P", "3a", 0, 0, 0.6843], ["S", "3a", 0, 0, 0.3091], ["O", "3a", 0, 0, 0.3967], ["O", "3a", 0, 0, 0.5937], ["O", "9b", 0.1144, 0.8856, 0.7172], ["O", "9b", 0.1264, 0.8736, 0.1303], ["O", "9b", 0.207, 0.793, 0.5357], ["O", "9b", 0.2229, 0.7771, 0.9461]], "relaxed_in": "r²SCAN+U (U = 2.5 eV on Fe)", "starting_structure": "a measured one from the Crystallography Open Database"}, "ground_state": {"method": "r²SCAN+U", "program": "dft", "energy_above_hull_meV_per_atom": 0, "band_gap_eV": 2.68, "band_gap_with_spin_orbit_eV": 2.67, "magnetic_order": "antiferromagnetic"}, "notes_on_the_results": {"notes": ["With 2% less and more volume (steps of 0.02 in ln V), and the shape and atoms relaxed, in the same magnetic order, the pressure changes by +1.54 and −1.33 GPa, which is a bulk modulus of 71.7 GPa. Each 1% of volume changes a by 0.27% and c by 0.45%.", "The r²SCAN+U gap changes by −26 meV when squeezed and by +23 meV when stretched, so dE/d ln V is 1.23 eV and dE/dP is −17.1 meV per GPa.", "The gap stays direct, so the least direct gap has nearly the same slope.", "The integral of the spin density's size, which is 0.55 μB per atom, changes by −0.11% when squeezed and by +0.09% when stretched, so d ln m/d ln V is 0.05.", "The remaining notes are on the crystal's structure and ground state.", "A non-collinear magnetic order, of which none was calculated, is likely to be lower.", "In its magnetic order, a distortion shifts atoms by up to 0.08 Å, which is averaged out in the structure that is given."]}, "run_times": {"this_property": ["r²SCAN+U relaxation in a fixed cell, 9 runs (52 atoms, 90 k-points, spin-polarised): from 2.8 min (1 step) to 9.7 min (6 steps) on 16 vCPUs (AMD EPYC), summing to 69 min.", "r²SCAN+U single point with band energies, 3 runs (52 atoms, 90 k-points, spin-polarised): from 95 s (bands at 20 k-points) to 2.6 min (bands at 36 k-points) on 16 vCPUs (AMD EPYC), summing to 6.6 min.", "Together these used 20 vCPU-hours."]}}